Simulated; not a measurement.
{"formula": "Ge4SeS3", "space_group": "P-1", "property": "a dopant's or impurity's charge states, levels and formation energy", "of": {"defect": "interstitial Li"}, "series": ["Guests between the atoms in Ge4SeS3 (P-1)", "Li between the atoms in different crystals"], "results": {"r²SCAN+rVV10": {"method": {"name": "r²SCAN+rVV10 supercell at one k-point, searched from several starting structures in PBEsol, with more supplied afterwards, corrected for its size, and set against HSE06's band edges, with the energies of the states that are stable or nearly so from a larger supercell of 144 atoms at four k-points", "program": "VASP 6.6.1 for the supercells and the alignment of the band edges, and our DFT code for the host's permittivities, gap in HSE06 and competing phases, with our own scripts for the search, the relaxations and the size correction", "known_error": "As it's run here, against 10 measured levels of interstitials (all in Si or Ge), this method was 0.08 eV off on average, or 7% of the gap (18% at worst), where guessing mid-gap is 27% off. Any that it didn't find in the gap (2) count as at its edge. That passed our mark. The tests of the method as it's run here weren't blind: the calculation, and our rules for which values count, were refined after results on those cases had been seen, though nothing was fitted to them. Formation energies were checked only for 8 interstitial 3d metals in Si, and were 0.43 eV (16%) from measured ones on average, and mostly too low.", "formation_energies": "They are VASP's, all lowered by 0.01 eV, which is our DFT code's difference from it on single points at a charge of +1, each with its own elements. That is because VASP's PAW files here are lighter."}, "values": {"host_band_gap_in_HSE06_eV": 1.62, "stable_charges": [1], "further_charges_may_be_stable": true, "transition_levels": [], "formation_energy_with_fermi_level_at_valence_band_top_eV": {"+1": 0.57}, "formation_energy_with_fermi_level_in_mid_gap_eV": 1.38, "growth_for_these_energies": {"favours_the_defect": "most", "chemical_potentials_from_elements_at_0_K_eV": {"Li": -2.18}, "in_equilibrium_with": ["the phases into which the crystal would decompose, in its place", "elemental Ge", "solid GeS₂ from the Materials Project", "solid Li₂GeS₃ (structure by analogy)"]}}, "bader_charges": {"method": "Bader's partition of r²SCAN+rVV10's density in our DFT code, on VASP's structures and spins, in units of e. They are usually much smaller than formal charges.", "by_the_cell's_charge": {"+1": {"guest": 0.87, "nearest_neighbours": [{"element": "Ge", "count": 2, "mean_charge": 0.72, "in_the_perfect_crystal": 0.8}, {"element": "Se", "count": 1, "mean_charge": -0.78, "in_the_perfect_crystal": -0.68}, {"element": "S", "count": 2, "mean_charge": -0.96, "in_the_perfect_crystal": -0.86}]}, "−1": {"guest": 0.87, "nearest_neighbours": [{"element": "Ge", "count": 1, "mean_charge": 0.37, "in_the_perfect_crystal": 0.8}, {"element": "Se", "count": 1, "mean_charge": -0.82, "in_the_perfect_crystal": -0.68}, {"element": "S", "count": 2, "mean_charge": -0.98, "in_the_perfect_crystal": -0.86}]}}}, "second_code": {"method": "Our DFT code repeated the stable states in r²SCAN+rVV10 as single points on VASP's structures and spins, with its own PAW files and its own energies of the elements. It then searched each for a lower electronic state, with the spin free and the atoms held. The structures, the band edges, any change in a larger supercell and any hydrogen-like estimate are taken from the first calculation, so those aren't checked.", "formation_energy_from_the_elements_in_mid_gap": {"VASP_eV": -0.79, "dft_eV": -0.8, "difference_as_percent": -1.9}, "search_by_charge": {"+1": "It found no state more than 0.05 eV lower.", "−1": "It found no state more than 0.05 eV lower."}}}, "HSE06": {"method": {"name": "HSE06 supercell at one k-point, with the atoms relaxed from where r²SCAN+rVV10 left them after a search in PBEsol, and from the structures that were supplied afterwards, and corrected for its size, with r²SCAN+rVV10's changes of energy in a larger supercell of 144 atoms at four k-points", "program": "Our DFT code, after the semilocal runs in VASP 6.6.1, with our own scripts for the search, the relaxations and the size correction", "known_error": "As it's run here, against 9 measured levels of interstitials (all in Si or Ge), this method was 0.13 eV off on average, or 12% of the gap (28% at worst), where guessing mid-gap is 26% off. Any that it didn't find in the gap (2) count as at its edge. That missed our pass mark, since it lacked over a fifth of the levels. It gave no value for 1 more. The tests of the method as it's run here weren't blind: the calculation, and our rules for which values count, were refined after results on those cases had been seen, though nothing was fitted to them."}, "values": {"host_band_gap_eV": 1.64, "stable_charges": [1], "further_charges_may_be_stable": true, "transition_levels": []}}, "DD-RSH-CAM": {"method": {"name": "DD-RSH-CAM supercell at one k-point, with the atoms relaxed from where r²SCAN+rVV10 left them after a search in PBEsol, and from the structures that were supplied afterwards, and corrected for its size, with r²SCAN+rVV10's changes of energy in a larger supercell of 144 atoms at four k-points", "program": "Our DFT code, after the semilocal runs in VASP 6.6.1, with our own scripts for the search, the relaxations and the size correction", "known_error": "As it's run here, against 9 measured levels of interstitials (all in Si or Ge), this method was 0.23 eV off on average, or 20% of the gap (54% at worst), and mostly too high, where guessing mid-gap is 26% off. Any that it didn't find in the gap (2) count as at its edge. That missed our pass mark, since it lacked over a fifth of the levels. It gave no value for 1 more. The tests of the method as it's run here weren't blind: the calculation, and our rules for which values count, were refined after results on those cases had been seen, though nothing was fitted to them."}, "values": {"host_band_gap_eV": 1.57, "stable_charges": [1], "further_charges_may_be_stable": true, "transition_levels": []}}}, "agreement": "The functionals r²SCAN+rVV10, HSE06 and DD-RSH-CAM agree that this defect can turn positive (a donor level), and that it is stable at a charge of +1. A level counts here however deep it is, and needn't dope the crystal. Further charges may be stable in each. These results aren't independent: they share the structures that were supplied, the hybrids otherwise start from r²SCAN+rVV10's structures and spins, or from each other's, and try no other charge, and r²SCAN+rVV10 takes HSE06's band edges.", "formation_energy_from_the_elements_in_mid_gap": {"about": "The guest comes from its element at 0 K, and any atom that it replaces returns to its own, so no compound limits their chemical potentials. The Fermi level is in the middle of HSE06's gap, and each method has its own lowest charge there. The elements have r²SCAN's structures and magnetic orders in each method, but for weak moments and moves worth under 0.05 eV, and any change that r²SCAN found in a larger supercell is added in each. Unless it's noted otherwise, the r²SCAN and rev-vdW-DF2 values are VASP's, shifted by our DFT code's difference from it on single points in r²SCAN. The HSE06 value comes from the same code and supercells as its levels, with no dispersion forces. The rev-vdW-DF2 value comes from single points in VASP on r²SCAN's structures and spins, at each charge within 0.5 eV of the lowest in r²SCAN. HSE06's and rev-vdW-DF2's formation energies haven't been checked against measurements.", "r²SCAN+rVV10": {"program": "VASP, shifted towards our DFT code", "charge": 1, "energy_eV": -0.8}, "HSE06": {"program": "our DFT code", "charge": 1, "energy_eV": -0.78, "by_charge_with_fermi_level_at_valence_band_top_eV": {"+1": -1.6}}, "rev-vdW-DF2": {"program": "VASP, shifted towards our DFT code", "charge": 1, "energy_eV": -0.7}, "agreement": {"on_the_sign": "they agree", "spread_eV": 0.1, "spread_as_percent_of_the_mean_size": 13}}, "explaining_quantities": {"about": "These are for the first supercell, and the charges that came out stable, except those whose energy is only an estimate. Each functional relaxes from the last one's structure, and stops once it's predicted to gain under 8 meV more (16 in r²SCAN, after its first step), so distances may be a few hundredths of an Å off its own minimum, or still the last one's. One k-point can split bonds that should be equal, by as much as 6% for a soft centre in a narrow gap, and so a splitting of that size doesn't show a real distortion. A guest's move off its site may be false too. Orbitals are Kohn–Sham ones at the supercell's one k-point, which misses the band edges, and count from that functional's own valence-band top with no correction for the cell's charge, so they aren't transition levels. The nearest atoms needn't all be bonded.", "host_band_edges_on_r²SCAN+rVV10's_structure_with_the_mean_potentials_aligned": {"r²SCAN+rVV10": {"valence_band_top_eV": 0.0, "conduction_band_bottom_eV": 1.24}, "HSE06": {"valence_band_top_eV": -0.19, "conduction_band_bottom_eV": 1.43}}, "host_static_permittivity_in_r²SCAN_principal_values": [16.8, 17.2, 20.9], "r²SCAN+rVV10": {"moments_and_shares": "within VASP's atomic spheres", "by_charge": {"+1": {"nearest_atoms_Å": {"S": [2.32, 2.36], "Se": [2.49], "Ge": [2.53, 2.8, 2.88]}, "largest_move_of_a_host_atom_Å": 0.31, "the_cell's_moment_μB": 0, "highest_filled_orbital": {"eV": -0.24, "percent_on_the_guest": 0}, "lowest_empty_orbital": {"eV": 1.31, "percent_on_the_guest": 1}}, "-1": {"is_settled": false, "nearest_atoms_Å": {"S": [2.34, 2.44], "Se": [2.5], "Ge": [2.6]}, "largest_move_of_a_host_atom_Å": 2.23, "the_cell's_moment_μB": 0, "highest_filled_orbital": {"eV": -0.01, "percent_on_the_guest": 1}, "lowest_empty_orbital": {"eV": 1.27, "percent_on_the_guest": 0}}}}, "HSE06": {"moments_and_shares": "Hirshfeld's and Voronoi's, in our DFT code", "by_charge": {"+1": {"nearest_atoms_Å": {"S": [2.32, 2.35], "Se": [2.48], "Ge": [2.53, 2.8, 2.87]}, "largest_move_of_a_host_atom_Å": 0.3, "the_cell's_moment_μB": 0, "highest_filled_orbital": {"eV": -0.25, "percent_on_the_guest": 0}, "lowest_empty_orbital": {"eV": 1.72, "percent_on_the_guest": 1}}, "-1": {"is_settled": false, "nearest_atoms_Å": {"S": [2.34, 2.44], "Se": [2.51], "Ge": [2.61]}, "largest_move_of_a_host_atom_Å": 2.25, "the_cell's_moment_μB": 0, "highest_filled_orbital": {"eV": 0.01, "percent_on_the_guest": 2}, "lowest_empty_orbital": {"eV": 1.66, "percent_on_the_guest": 0}}}}, "DD-RSH-CAM": {"moments_and_shares": "Hirshfeld's and Voronoi's, in our DFT code", "by_charge": {"+1": {"nearest_atoms_Å": {"S": [2.32, 2.35], "Se": [2.47], "Ge": [2.54, 2.8, 2.87]}, "largest_move_of_a_host_atom_Å": 0.31, "the_cell's_moment_μB": 0, "highest_filled_orbital": {"eV": -0.24, "percent_on_the_guest": 0}, "lowest_empty_orbital": {"eV": 1.67, "percent_on_the_guest": 1}}, "-1": {"is_settled": false, "nearest_atoms_Å": {"S": [2.34, 2.43], "Se": [2.5], "Ge": [2.61]}, "largest_move_of_a_host_atom_Å": 2.23, "the_cell's_moment_μB": 0, "highest_filled_orbital": {"eV": 0.0, "percent_on_the_guest": 2}, "lowest_empty_orbital": {"eV": 1.62, "percent_on_the_guest": 0}}}}}, "structure": {"host": {"relaxed_in": "r²SCAN+rVV10", "relaxed_by": "our DFT code", "cell": {"a": 5.773, "b": 5.773, "c": 11.269, "alpha": 101.96, "beta": 101.63, "gamma": 101.46}, "sites": [["Ge", "2i", 0.1141, 0.2519, 0.1172], ["Ge", "2i", 0.2436, 0.6238, 0.6297], ["Ge", "2i", 0.2426, 0.8629, 0.371], ["Ge", "2i", 0.3783, 0.2491, 0.8775], ["Se", "2i", 0.299, 0.2985, 0.3499], ["S", "2i", 0.1939, 0.2135, 0.657], ["S", "2i", 0.2077, 0.6946, 0.1495], ["S", "2i", 0.2966, 0.8087, 0.8512]], "starting_structure": "an ordered model of a disordered alloy, made by putting other elements into a structure from the Materials Project or the Crystallography Open Database and relaxing it with the learned potential PET-OMat"}, "defect_in_r²SCAN+rVV10": {"supercell_vectors_Å": [[2.353, -11.303, 0.0], [-11.546, -0.059, -0.001], [-3.515, 2.827, -10.665]], "the_16_nearest_atoms_from_the_guest_by_charge_Å": {"+1": [["S", 0.47, -0.21, 2.26], ["S", -0.32, -1.85, -1.42], ["Se", 1.84, 1.02, -1.33], ["Ge", -1.65, 1.57, -1.1], ["Ge", -1.92, -0.62, 1.94], ["Ge", 2.12, -1.54, -1.18], ["Ge", 0.37, 2.2, 1.9], ["S", -1.15, 1.06, -3.43], ["Se", -1.67, -3.13, 2.01], ["Ge", -1.02, -1.37, -3.77], ["Ge", -3.84, -1.43, -1.0], ["Ge", 1.61, -3.51, 1.75], ["Se", -2.85, 2.49, 1.97], ["Ge", 1.23, 1.5, -3.81], ["Se", 2.9, 2.49, 2.0], ["Ge", -0.29, -4.23, -1.01]], "-1, not settled": [["S", 2.28, 0.51, 0.05], ["S", -0.71, 0.48, 2.28], ["Se", -0.1, -2.5, -0.03], ["Ge", -2.02, 0.11, -1.63], ["Se", -1.26, 3.19, 0.08], ["Ge", 2.01, 2.85, -0.23], ["S", 0.85, -0.98, -3.25], ["Ge", 2.66, 0.13, 2.35], ["Ge", 0.34, -2.81, 2.41], ["S", -3.71, 0.51, 0.09], ["Ge", -0.02, 2.32, -2.96], ["Ge", -2.55, -2.86, -0.16], ["Ge", -0.76, 2.91, 2.58], ["Ge", -3.07, 0.03, 2.6], ["Ge", 3.08, -2.74, -0.24], ["S", 2.71, -2.33, 2.15]]}}}, "notes": {"on all the methods": ["Charges from +1 to −1 were calculated, in a supercell of 64 atoms whose images lie 11.5 Å apart. There, at one mean-value k-point, away from Γ, VASP relaxed 65 defect structures with PBEsol, and then, with r²SCAN+rVV10, the best at each charge that the defect held. A relaxation stops, often at its first step in the second functional, once it is predicted to gain under 4 meV more in the first or 8 meV in the second (16 after its first step), and that gain is counted. One that runs out of steps may have up to 50 meV left. The size correction (after Kumagai and Oba) uses a static permittivity of 17 to 21 by axis. Of the structures in PBEsol, 24 began from random places, at a charge of +1. An earlier best structure at each such charge was also relaxed further in PBEsol, towards a tolerance of 0.2 meV. Where PBEsol left other forms near the best there, the lowest few were relaxed in r²SCAN+rVV10 too. That stage found no clearly lower state that is counted. After all that, one more structure was supplied, since other runs of ours suggested a lower state or a further stable charge. At −1 there was one that we had reached by relaxations, at this charge or others, from a starting structure with the guest in a host atom's place and that atom beside it. That one was relaxed in r²SCAN+rVV10 in the first supercell and, if it was sound there, in the larger one, which decides. At −1 it gave the only state that the defect holds by itself in r²SCAN+rVV10. Each form that we had reached so was also tried in PBEsol at any nearby charge where it seemed promising, and only the best were supplied.", "At a charge of −1 the defect has more electrons than its kind usually holds. The extra electrons may be trapped on the host's atoms beside it, and no run shows whether they would be lower if trapped far away.", "But for what was supplied, only its likeliest places and some random ones were calculated, so a lower one may have been missed.", "A guest that takes a host atom's site, and leaves that atom between the others, can count as this defect too, but the search often misses such forms. The values aren't compared with those of the two as separate defects, which may cost less.", "At a charge of −1 it has in effect taken one Ge's site in the first supercell, so the atom without a site is the host's.", "Only the nearest neighbours are listed, so longer bonds may be left out.", "Every value leaves out spin–orbit coupling, which in r²SCAN+rVV10 hardly changes the host's gap.", "The host was relaxed with its symmetry kept. On a coarser k-mesh that both codes took, VASP's gap with the supercell's PAW files differs from our DFT code's in HSE06 by +0.005 eV (+0.3%), and in DD-RSH-CAM by +0.045 eV (+2.9%). The conduction-band bottom is set by our DFT code's gap, so depths below it from VASP's cells would change by as much against VASP's own.", "DD-RSH-CAM's share of exact exchange comes from the electronic permittivity in r²SCAN, and wasn't made self-consistent. Fitted to the screening in the random-phase approximation on r²SCAN's bands, its inverse range is 1.26 Å⁻¹.", "The search can still miss a lower structure. In 91 settled defects of a random sample, twelve further random starting structures at each charge that they held lowered the least energy at some Fermi level by over 0.1 eV in 11, in r²SCAN's first supercell. The median of those falls was 0.4 eV (17% of the gap), and the largest 1.9 eV. Counting unstable charges too, 27 of 424 states fell by over 0.1 eV. This record's search had one more round than was tested there, and how often that still misses a structure wasn't measured.", "To scale any error here, 0.1 eV is 6.2% of this crystal's gap in HSE06. The tests and other runs of ours that the methods' notes cite mostly used earlier builds of the programs."], "on r²SCAN+rVV10": ["Aligned by the mean electrostatic potential, HSE06's valence-band top lies 0.19 eV below r²SCAN+rVV10's, and its conduction-band bottom 0.19 eV above r²SCAN+rVV10's, whose gap is 1.24 eV with the supercell's settings. Unless it is said below, a deep level stays put while those edges move, so its depth changes by that edge's shift.", "With r²SCAN+rVV10, VASP also relaxed the states that are stable or nearly so in a larger supercell, of 144 atoms whose images lie 15.3 Å apart, and corrected them likewise. That changed their energies by −0.04 eV at +1 and +0.19 eV at −1. In that cell they and the perfect crystal were last relaxed with four k-points in place of one, which by itself changed their energies by up to 0.03 eV. The results include those changes, while the structures are the first cell's. Any other charge takes the change of the nearest one that was repeated. Counting from the valence-band top, the first cell alone gave (+1/−1) at 0.99 eV. Not all of that is settled. A still larger cell might move (+1/−1) by up to as much again, either way.", "At a charge of +1, it has 2 S at 2.32 to 2.36 Å, 1 Se at 2.49 Å and 2 Ge at 2.53 to 2.80 Å. At a charge of −1, it has 2 S at 2.34 to 2.44 Å, 1 Se at 2.50 Å and 1 Ge at 2.60 Å, and one Ge atom has moved 2.2 Å away from it.", "These energies put the crystal 27 meV per atom above its competing phases of other formulas, which is within the functional's error, so it is taken as level with them, which narrows the chemical potentials' range or fixes them. From its element at 0 K, whatever else that would form, it costs 2.18 eV less.", "A charge more negative than 0 would be unusual for this defect, and isn't counted. Whether a charge more negative than +1 is stable isn't known, since that turns on an energy that this method can't give.", "These numbers aren't settled, and are only for information. With the Fermi level at the valence-band top, the formation energy came out at 2.79 eV at a charge of −1. Counted from the valence-band top, the runs put the level (+1/−1) at 1.11 eV.", "The chemical potentials rest on energies at 0 K in r²SCAN+rVV10, by our DFT code, of the elements, the host and any competing phases, each relaxed within its symmetry and searched for lower magnetic states in small cells. Those phases were picked from lists of known and predicted crystals by earlier calculations and learned potentials' estimates, so one may have been missed. Unmeasured cells that seem to be only the host with a little of the guest weren't counted.", "The potentials depend on a compound of which our lists have no measured structure. If it isn't really so stable, the defect would usually cost less."], "on HSE06": ["Our DFT code then relaxed the perfect cell and three of the defect's structures in HSE06, on the same lattice but without dispersion forces. The perfect cell's atoms moved by up to 0.02 Å, which gained 0.02 eV, and the defect's structures were given the same moves beforehand. The valence-band top and the gap of 1.64 eV are HSE06's by our DFT code for the crystal's own cell, whose atoms were relaxed likewise, but on a k-mesh and with its symmetry kept. That widened the gap by 0.02 eV.", "The study in r²SCAN has these doubts. A charge more negative than 0 would be unusual for this defect, and isn't counted. Whether a charge more negative than +1 is stable isn't known, since that turns on an energy that this method can't give. The hybrid started only from what was supplied, and from that study's structures, so a level beside a charge of −1 isn't settled here either.", "At each structure's end our DFT code searched for a lower electronic state, with the net spin free. The atoms were held in that search, so it can miss a state that is lower only once they have moved. For the states that count it found none more than 0.03 eV lower.", "Last, this hybrid relaxed the defect straight from each supplied structure. At −1 that gave the state that counts, whose gain on relaxing is from there.", "With r²SCAN+rVV10, VASP also relaxed the states that are stable or nearly so in a larger supercell, of 144 atoms whose images lie 15.3 Å apart, and corrected them likewise. That changed their energies by −0.04 eV at +1 and +0.19 eV at −1. In that cell they and the perfect crystal were last relaxed with four k-points in place of one, which by itself changed their energies by up to 0.03 eV. HSE06 wasn't run in that cell, and its energies at those charges are given the same changes. A still larger cell might move a level by up to as much again, either way. Any other charge takes the change of the nearest one that was repeated.", "As the Fermi level rises through the gap, the defect's charge seems to go from +1 to −1. (+1/−1) isn't settled, and came out 1.15 eV above the valence-band top and 0.48 eV below the conduction-band bottom. It takes more than one electron at once (negative U), and there the charge 0 lies 0.45 eV higher by a hydrogen-like estimate.", "Counting from the valence-band top, the study from r²SCAN+rVV10's energies, in HSE06's gap of 1.62 eV on r²SCAN's structure, has (+1/−1) at 1.11 eV. Not all of that study's levels are settled.", "At a charge of +1, it has 2 S at 2.32 to 2.35 Å, 1 Se at 2.48 Å and 2 Ge at 2.53 to 2.80 Å. At a charge of −1, it has 2 S at 2.34 to 2.44 Å, 1 Se at 2.51 Å and 1 Ge at 2.61 Å, and one Ge atom has moved 2.3 Å away from it.", "In HSE06 some of the charge is in a band at a charge of 0, so that state is left out.", "The defect's own relaxation in HSE06 gained 0.01 eV at +1 and 0.02 eV at −1."], "on DD-RSH-CAM": ["Our DFT code then relaxed the perfect cell and three of the defect's structures in DD-RSH-CAM, on the same lattice but without dispersion forces. The perfect cell's atoms moved by up to 0.01 Å, which gained 0.01 eV, and the defect's structures were given the same moves beforehand. The valence-band top and the gap of 1.57 eV are DD-RSH-CAM's by our DFT code for the crystal's own cell, whose atoms were relaxed likewise, but on a k-mesh and with its symmetry kept. That widened the gap by 0.01 eV. DD-RSH-CAM's share of exact exchange falls from 100% at short range to 9% at long range, which is the inverse of the crystal's electronic permittivity, and is half way between at 0.4 Å.", "The study in r²SCAN has these doubts. A charge more negative than 0 would be unusual for this defect, and isn't counted. Whether a charge more negative than +1 is stable isn't known, since that turns on an energy that this method can't give. The hybrid started only from what was supplied, and from that study's structures, so a level beside a charge of −1 isn't settled here either.", "At each structure's end our DFT code searched for a lower electronic state, with the net spin free. The atoms were held in that search, so it can miss a state that is lower only once they have moved. For the states that count it found none more than 0.03 eV lower.", "Last, this hybrid relaxed the defect straight from each supplied structure. At −1 that gave the state that counts, whose gain on relaxing is from there.", "With r²SCAN+rVV10, VASP also relaxed the states that are stable or nearly so in a larger supercell, of 144 atoms whose images lie 15.3 Å apart, and corrected them likewise. That changed their energies by −0.04 eV at +1 and +0.19 eV at −1. In that cell they and the perfect crystal were last relaxed with four k-points in place of one, which by itself changed their energies by up to 0.03 eV. DD-RSH-CAM wasn't run in that cell, and its energies at those charges are given the same changes. A still larger cell might move a level by up to as much again, either way. Any other charge takes the change of the nearest one that was repeated.", "As the Fermi level rises through the gap, the defect's charge seems to go from +1 to −1. (+1/−1) isn't settled, and came out 1.13 eV above the valence-band top and 0.44 eV below the conduction-band bottom. It takes more than one electron at once (negative U), and there the charge 0 lies 0.41 eV higher by a hydrogen-like estimate.", "Counting from the valence-band top, the study from r²SCAN+rVV10's energies, in HSE06's gap of 1.6 eV, has (+1/−1) at 1.11 eV. That puts (+1/−1) 0.51 eV below HSE06's conduction-band bottom. Not all of that study's levels are settled.", "At a charge of +1, it has 2 S at 2.32 to 2.35 Å, 1 Se at 2.47 Å and 2 Ge at 2.54 to 2.80 Å. At a charge of −1, it has 2 S at 2.34 to 2.43 Å, 1 Se at 2.50 Å and 1 Ge at 2.61 Å, and one Ge atom has moved 2.2 Å away from it.", "In DD-RSH-CAM some of the charge is in a band at a charge of 0, so that state is left out.", "The defect's own relaxation in DD-RSH-CAM gained 0.01 eV at +1 and 0.01 eV at −1."]}, "run_times": ["HSE06 single point, with a search for lower states, in our DFT code (64 atoms): 220 s on 8 vCPUs (AMD EPYC).", "HSE06 relaxation, with a search for lower states, in our DFT code, 3 runs (64 to 65 atoms): 178 to 481 s each on 8 vCPUs (AMD EPYC, Intel Xeon).", "HSE06 band edges of the host in our DFT code, 2 runs (16 atoms): 18 to 26 s each on 16 vCPUs (AMD EPYC).", "HSE06 relaxation of the host's own cell in our DFT code (16 atoms): 64 s on 8 vCPUs (Intel Xeon).", "DD-RSH-CAM single point, with a search for lower states, in our DFT code (64 atoms): 381 s on 8 vCPUs (Intel Xeon).", "DD-RSH-CAM relaxation, with a search for lower states, in our DFT code, 3 runs (64 to 65 atoms): 207 to 700 s each on 8 vCPUs (AMD EPYC, Intel Xeon).", "DD-RSH-CAM band edges of the host in our DFT code, 2 runs (16 atoms): 22 to 32 s each on 16 vCPUs (AMD EPYC).", "DD-RSH-CAM relaxation of the host's own cell in our DFT code (16 atoms): 215 s on 8 vCPUs (Intel Xeon).", "HSE06 relaxation, with a search for lower states, in our DFT code (65 atoms): 15 s on one H100.", "DD-RSH-CAM relaxation, with a search for lower states, in our DFT code (65 atoms): 25 s on one H100.", "HSE06 single point of a reference in our DFT code (1 atoms): 7 s on 8 vCPUs (AMD EPYC).", "r²SCAN+rVV10 single point, with a search for lower states, in our DFT code, 3 runs (64 to 65 atoms): 47 to 129 s each on 8 vCPUs (AMD EPYC, AMD EPYC 9755, Intel Xeon).", "r²SCAN+rVV10 single point of a reference in our DFT code (1 atoms): 7 s on 8 vCPUs (Intel Xeon)."]}